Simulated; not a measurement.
{"formula": "NpRh2Si2", "space_group": "I4/mmm", "property": "Mössbauer parameters", "of": {"nucleus": "237Np"}, "method": {"name": "r²SCAN", "program": "dft", "known_error": "In our tests its isomer shifts missed 6 measured ones by 6 mm/s on average, of a range of 92."}, "notes": ["The parameters are for atoms at rest. They are calculated with harder PAW data than usual. Velocities are for the γ ray of 59.54 keV. The coupling is eQVzz, for the ground level's tabulated quadrupole moment Q of +3886 mb (Stone, IAEA, INDC(NDS)-0833, 2021).", "The isomer shift is against NpAl₂, from the density at the nucleus by a straight line that is fitted to the measured shifts of 6 sites. So few sites, of which only one is in a metal, make the known error itself unsure. The one of Np(VI) was missed by 16 mm/s when it was left out of the fit. We haven't compared this nucleus's calculated couplings with measured ones.", "Spin–orbit coupling is left out, which can move the gradients at and beside Np. In our tests it moved some heavy elements' by next to nothing, and Bi's in Bi₂Se₃ by over half.", "The gradients are those of the magnetic state, whose order, uneven filling of the orbitals or slight distortion can give a site a gradient or an asymmetry that the structure's symmetry forbids.", "The remaining notes are on the crystal's structure and ground state.", "A partly filled 5f shell has several states in r²SCAN, and a calculation can end in one that is up to 0.1 eV per atom above the lowest, with another gap and another ranking of the magnetic orders. In our tests, r²SCAN's volumes for metals with moments on uranium, plutonium or americium ran from 6% too small to 15% too large.", "The ground state's moments on neptunium are the spins alone, without the orbital moments that spin–orbit coupling brings. The real moments on neptunium, and their order, may be quite different, and in many such metals they vanish.", "DFT can miss strong correlation in the 5f bands of neptunium, so the real states at the Fermi level may be quite different.", "r²SCAN can give a metal moments that are too large, or that the real one lacks, and can choose the wrong order."], "caution": "The crystal's structure or ground state is in some doubt; see the notes after the results.", "values": {"sites": {"Np": {"isomer_shift_mm_per_s": 12, "quadrupole_coupling_mm_per_s": null}}}, "structure": {"cell": {"a": 4.067, "c": 10.056}, "sites": [["Np", "2a", 0, 0, 0], ["Rh", "4d", 0, 0.5, 0.25], ["Si", "4e", 0, 0, 0.3779]], "relaxed_in": "r²SCAN", "starting_structure": "a calculated one from the Materials Project"}, "ground_state": {"method": "r²SCAN", "program": "dft", "energy_above_hull_meV_per_atom": 0, "magnetic_order": "antiferromagnetic"}, "notes_on_the_results": {"notes": ["At Np the calculation gives a quadrupole coupling eQVzz of −31.80 mm/s, from Vzz = −16.3 along c and η = 0.50, with Vzz in 10²¹ V/m².", "No quadrupole coupling is given as a value, since the f shell may be partly filled, and this calculation can't be relied on for which of its orbitals are filled.", "No hyperfine field is given, since at Np it usually comes mostly from the 5f electrons' orbital moment, which needs spin–orbit coupling.", "The remaining notes are on the crystal's structure and ground state.", "Learned potentials relaxed some other structures of this formula and put them higher, and DFT didn't calculate them, so one may still be lower."]}, "run_times": {"this_property": ["r²SCAN single point with electric field gradients, with its SCF unconverged, 2 runs (10 atoms, spin-polarised, 800 eV cutoff): 11 min (1,152 k-points) and 55 min (2,800 k-points) on 16 vCPUs (AMD EPYC).", "r²SCAN single point with electric field gradients (10 atoms, 2,800 k-points, spin-polarised, 800 eV cutoff): 54 min on 16 vCPUs (AMD EPYC).", "r²SCAN single point with electric field gradients (10 atoms, 1,152 k-points, spin-polarised, 800 eV cutoff): 16 min on 32 vCPUs (Intel Xeon).", "Together these used 40 vCPU-hours."]}}